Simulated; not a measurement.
{"formula": "AgCuAl2Te4", "space_group": "I-42m", "property": "point defect", "of": {"defect": "Ce on Ag's site"}, "method": {"name": "r²SCAN+rVV10 supercell at one k-point, searched from several starting structures in PBEsol, corrected for its size, and set against HSE06's band edges", "program": "VASP 6.6.1, with our DFT code for the band edges and the permittivity, and pydefect 0.10.1 for the correction", "known_error": "Levels of a 4f shell weren't checked against measurement, but in r²SCAN Eu's lay 1.1 and 2.9 eV nearer the valence band, in two crystals, than an empirical model of spectra puts them; formation energies were 0.5 eV off for Schottky and Frenkel pairs, nearly all in halides, and a like calculation of neutral oxygen vacancies was 0.8 eV off."}, "notes": ["Charges from +3 to −3 were calculated, in a supercell of 48 atoms whose images lie 11.4 Å apart. There, at one mean-value k-point, away from Γ, VASP relaxed 35 defect structures with PBEsol, and then, with r²SCAN+rVV10, the best at each charge that the defect held. A relaxation stops, often at its first step in the second functional, once it is predicted to gain under 4 meV more in the first or 8 meV in the second, and that gain is counted. One that runs out of steps may have up to 50 meV left. The size correction (after Kumagai and Oba) uses a static permittivity of 9.5 to 10.0 by axis.", "The remaining notes are on the crystal's structure and ground state.", "r²SCAN+rVV10 puts Cu's and Ag's filled d levels too high, so such a compound's gap is typically 0.6 to 1.1 eV too narrow, and can close.", "With spin–orbit coupling a gap in r²SCAN+rVV10 is usually too narrow, so it needn't be nearer the real one than the gap without."], "caution": "Some of these results are doubtful; see the notes after them.", "structure": {"cell": {"a": 6.072, "c": 12.382}, "sites": [["Ag", "2a", 0, 0, 0], ["Cu", "2b", 0, 0, 0.5], ["Al", "4d", 0, 0.5, 0.25], ["Te", "8i", 0.2368, 0.2368, 0.3747]], "relaxed_in": "r²SCAN+rVV10", "starting_structure": "a calculated one from the Alexandria database"}, "values": {"stable_charges": null, "transition_levels": null, "formation_energy_with_fermi_level_at_valence_band_top_eV": null, "formation_energy_with_fermi_level_in_mid_gap_eV": null}, "ground_state": {"method": "r²SCAN+rVV10", "program": "our DFT code", "energy_above_hull_meV_per_atom": 22, "magnetic_order": "none"}, "notes_on_the_results": {"notes": ["The band edges are HSE06's, by our DFT code, 1.5 eV apart. Aligned by the mean electrostatic potential, HSE06's valence-band top lies 0.41 eV below r²SCAN+rVV10's, and its conduction-band bottom 0.06 eV above r²SCAN+rVV10's, whose gap is 1.02 eV with the supercell's settings. These values leave out spin–orbit coupling, which narrows the ground state's gap by 0.17 eV. Unless it is said below, a deep level stays put while those edges move, so its depth changes by that edge's shift.", "The defect's levels aren't settled, since at a charge of +1 and −1 a run didn't finish or didn't settle, and at a charge of −3 the whole cell rearranged. Started from the same rearrangement, the perfect supercell gains nothing that matters in PBEsol, so the rearrangement is the defect's own, and reaches too far for this cell.", "The study goes on without counting those runs of the defect, so none of the numbers below is settled. That leaves no calculated state at a charge of −3, though one there may be stable. It may lie far lower, so any formation energy below may be far too high, and any charge beyond those that were calculated is a guess. As the Fermi level rises through the gap, the defect's charge goes from +2 to 0. (+2/0) lies 0.85 eV above the valence-band top and 0.64 eV below the conduction-band bottom. It takes more than one electron at once (negative U), and there the charge +1 lies 0.27 eV higher.", "At a charge of +2, with one unpaired electron and 95% of the atoms' spin on one Ce, it has 1 Cu at 3.00 Å, 6 Te at 3.00 to 3.60 Å and 2 Al at 3.29 to 3.32 Å, where Ag had 4 Te at 2.74 Å (of which 1 Te is now 4.20 Å away), and lies 1.9 Å off the site. At a charge of 0, with one unpaired electron and 95% of the atoms' spin on one Ce, it has 2 Al at 2.83 to 3.30 Å, 6 Te at 3.03 to 3.42 Å and 1 Cu at 3.06 Å, where Ag had 4 Te at 2.74 Å (of which 1 Te is now 4.85 Å away), and lies 2.4 Å off the site.", "Formation energy, not settled: 3.01 eV with the Fermi level in mid-gap (1.52 eV at the valence-band top and 3.22 eV at the conduction-band bottom), under the conditions of growth that favour the defect most, with chemical potentials, counted from the elements at 0 K, of −3.68 eV for Ce and −0.05 eV for Ag, in equilibrium with solid AgAlTe₂ from the Materials Project, solid CuAlTe₂ from the Materials Project, solid Cu₃Al from the Materials Project, solid Ce₁₀Te₁₉ from the Materials Project and solid CuAl₅Te₈ (structure by analogy). These energies put the crystal 22 meV per atom above its competing phases of other formulas, which is within the functional's error, so it is taken as level with them, which narrows the chemical potentials' range or fixes them.", "At a charge of +1 the defect can capture an electron from the conduction-band bottom, which frees 0.91 eV. Its luminescence isn't settled, since its levels aren't, so these numbers are only for information. The atoms then rearrange, by 31.9 amu^½ Å in mass-weighted distance, and give 1.24 eV to phonons, which is more than that, so it gives off no light. Of that relaxation, 0.03 eV is the correction for the cell's size, mostly for the ions' polarisation beyond it. The motion and its forces are only those within the cell. An atom moves by 1.5 Å or more, so that distance is too long if a like site lies nearer. By the forces that set off that motion, the phonons' mean energy is 5 meV, and so the Huang–Rhys factor is 272. The two states' parabolas cross 0.02 eV up, which is the classical barrier to capture without light. Any error in HSE06's gap passes into these energies. This capture is at the level (+1/0), 0.58 eV above the valence-band top and 0.91 eV below the conduction-band bottom. That isn't among the levels above, since the state at a charge of +1 misses being stable by 0.27 eV where it comes nearest. In that state, with two unpaired electrons and 86% of the atoms' spin on one Ce, it has 4 Te at 2.95 to 3.15 Å, where Ag had 4 Te at 2.74 Å, and lies 0.5 Å off the site, and one Te atom has moved 0.7 Å away from the defect's site.", "At a charge of +3, +1, −1 and −3 at least one starting structure didn't settle, or rearranged the whole cell, and is left out. Where Ce has a partly filled d or f shell, its levels are less sure, since r²SCAN misplaces such a shell. The spin isn't settled, since with three unpaired electrons the charge of 0 lies only about 0.05 eV higher than with one. Spin–orbit coupling is left out, though it is strong in the f shell of Ce.", "These further numbers aren't settled. A state at a charge of −3 isn't counted, since the whole cell rearranged. If it is counted, then by r²SCAN+rVV10's own states, at +3, +2, +1, 0, −1, −2 and −3, the uncounted state at a charge of −3 misses being stable by 1.55 eV.", "Each charge's spin was chosen at a k-point that splits degenerate levels, and in PBEsol unless another came close there, so a higher one may be the true one. At a charge of 0 it has moved so far that it is really an interstitial beside a vacancy. Only the nearest neighbours are listed, so longer bonds may be left out."]}, "run_times": {"this_property": ["Our DFT code, r²SCAN single point, 2 runs (8 atoms): 7 s (36 k-points) and 14 s (200 k-points) on 4 vCPUs (AMD EPYC).", "Our DFT code, r²SCAN single point with band energies, 2 runs (8 atoms, 36 k-points): 10 s (bands at 14 k-points) and 15 s (bands at 49 k-points) on 4 vCPUs (AMD EPYC).", "Our DFT code, HSE06 single point with band energies (8 atoms, 75 k-points, bands at 3 k-points): 83 s on 16 vCPUs (AMD EPYC).", "Our DFT code, r²SCAN single point with band energies (8 atoms, 75 k-points, bands at 4 k-points): 8 s on 4 vCPUs (AMD EPYC).", "Our DFT code, r²SCAN DFPT Γ-point phonons, permittivity and Born charges with their ground state (8 atoms, 5×5×5 k-mesh, 9×9×9 k-mesh for the density and further k-points of its own for the field's response): 2.0 min on 16 vCPUs (AMD EPYC).", "pydefect, finite-size charge corrections, 31 runs: 2 to 3 s each on 4 vCPUs, summing to 70 s.", "Its runs, timed or not, include those on the perfect crystal, and any on an element, but not those behind its hull of competing phases."]}}